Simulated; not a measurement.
{"series": "Films of NiIn (space group P6/mmm) with diffuse faces", "what_changes": "the face and the current's direction", "about": "These values are gathered from the members' own records, and the series may have further members that aren't given here. A pair of members is compared in the methods that have both. The methods disagree on it if two put it in opposite orders, each by more than any stated margin, and it's otherwise too close to tell if one is within that margin. Signs are counted likewise. A percentage is null where the mean size is within the margin. Agreement between methods doesn't show that they're right.", "quantities": [{"quantity": "the resistivity at 10 nm and 295 K, in µΩ cm", "methods_and_checks": ["Plane-wave PAW DFT, on perfect crystals, each at its functional's own 0 K lattice. Each film or square line is a flawless single crystal at 295 K, with the bulk's bands, and with walls that are assumed to scatter every electron diffusely. Grain boundaries, liners, surface states and confinement are left out, so the narrowest widths only show that model's limit. It's solved in the relaxation-time approximation, in which each state takes the transport time of the nearest patch of the Fermi surface in the bulk's full Boltzmann solution for scattering by phonons. A mean is over 192 evenly spread orientations, as for long grains in series. This model passed its lab check on elemental metals' films. With diffuse faces the main method differed from 16 measured rises in resistivity of thin single-crystal films, of 6 elemental metals and nearly all from one laboratory, by 39% on average (12 too low), where our limit for passing is 50%, and gave about half of the one magnet's. It differed from 12 less certain values by a factor of 1.5 on average. An earlier study of this model missed a stricter limit on more films. Lines are unchecked. No compound has a firm check. The indices count a conventional cell whose a, b and c are 5.22, 5.22 and 4.33 Å."], "members": [{"member": "(0001), with the current along [11-20]", "r²SCAN": 52.0, "PBEsol": 48.4, "RPBE": 57.7, "r²SCAN with spin–orbit coupling": 53.7}, {"member": "(0001), with the current at right angles to [11-20]", "r²SCAN": 52.0, "PBEsol": 48.4, "RPBE": 57.7, "r²SCAN with spin–orbit coupling": 53.7}, {"member": "(10-10), with the current along [0001]", "r²SCAN": 5.48, "PBEsol": 5.47, "RPBE": 6.57, "r²SCAN with spin–orbit coupling": 5.55}, {"member": "(10-10), with the current at right angles to [0001]", "r²SCAN": 33.6, "PBEsol": 31.2, "RPBE": 38.3, "r²SCAN with spin–orbit coupling": 34.6}, {"member": "(11-20), with the current along [0001]", "r²SCAN": 5.41, "PBEsol": 5.41, "RPBE": 6.52, "r²SCAN with spin–orbit coupling": 5.5}, {"member": "(11-20), with the current at right angles to [0001]", "r²SCAN": 34.7, "PBEsol": 32.6, "RPBE": 39.6, "r²SCAN with spin–orbit coupling": 35.9}, {"member": "(10-11), with the current along [-12-10]", "r²SCAN": 48.3, "PBEsol": 44.9, "RPBE": 53.2, "r²SCAN with spin–orbit coupling": 49.7}, {"member": "(10-11), with the current at right angles to [-12-10]", "r²SCAN": 29.3, "PBEsol": 27.4, "RPBE": 32.2, "r²SCAN with spin–orbit coupling": 30.1}], "agreement": {"margin": 0.3, "all methods": {"on_each_member's_sign": {"agree": 8, "disagree": 0}, "on_each_pair's_order": {"agree": 26, "disagree": 0, "too_close_to_tell": 2}}, "PBEsol against r²SCAN": {"on_each_member's_sign": {"agree": 8, "disagree": 0}, "on_each_pair's_order": {"agree": 26, "disagree": 0, "too_close_to_tell": 2}, "mean_difference": -2.13, "mean_absolute_difference_as_percent_of_the_mean_size": 6.5, "mean_absolute_difference_in_changes_between_members_as_percent_of_their_mean_size": 7.8}, "RPBE against r²SCAN": {"on_each_member's_sign": {"agree": 8, "disagree": 0}, "on_each_pair's_order": {"agree": 26, "disagree": 0, "too_close_to_tell": 2}, "mean_difference": 3.88, "mean_absolute_difference_as_percent_of_the_mean_size": 11.9, "mean_absolute_difference_in_changes_between_members_as_percent_of_their_mean_size": 10.0}, "r²SCAN with spin–orbit coupling against r²SCAN": {"on_each_member's_sign": {"agree": 8, "disagree": 0}, "on_each_pair's_order": {"agree": 26, "disagree": 0, "too_close_to_tell": 2}, "mean_difference": 0.995, "mean_absolute_difference_as_percent_of_the_mean_size": 3.1, "mean_absolute_difference_in_changes_between_members_as_percent_of_their_mean_size": 3.5}}}]}